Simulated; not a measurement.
{"formula": "Ca2MgPt3Ga4", "space_group": "P-4m2", "property": "Bader charges", "method": {"name": "r²SCAN, with Bader's analysis of the density", "program": "our DFT code", "known_error": "In our tests on over 100 crystals, our DFT code's and VASP's mean charges of an element differed by 0.01 e in the median, and by about 0.3 e at most, in perchlorates, where our DFT code's match a calculation with all the electrons."}, "notes": ["Sites are numbered by element in the order of the structure's list, and are given only where an element's atoms differ by 0.05 e or more.", "A Bader charge is not an oxidation state: in a salt it's usually smaller, and in an alloy it also counts how the atoms share the space.", "Our own script averages the atoms' charges, and gives any maximum of the density on a bond between two like atoms of a non-metal or metalloid to those atoms.", "Electrons between the atoms, as in an electride, count as an atom's unless the density has a maximum there.", "The values leave out spin–orbit coupling."], "structure": {"cell": {"a": 4.158, "c": 11.107}, "sites": [["Ca", "2g", 0, 0.5, 0.2601], ["Mg", "1a", 0, 0, 0], ["Pt", "1b", 0.5, 0.5, 0], ["Pt", "2g", 0, 0.5, 0.6312], ["Ga", "1c", 0.5, 0.5, 0.5], ["Ga", "1d", 0, 0, 0.5], ["Ga", "2g", 0, 0.5, 0.8542]], "relaxed_in": "r²SCAN", "starting_structure": "a calculated one from the Alexandria database"}, "values": {"mean_charges_e": {"Ca": 1.44, "Mg": 1.53, "Pt": -1.59, "Ga": 0.09}, "charges_of_unlike_sites_e": {"Pt1": -1.7, "Pt2": -1.54, "Ga1": 0.53, "Ga2": 0.54, "Ga3": -0.35}, "mean_basin_volumes_Å3": {"Ca": 13.8, "Mg": 6.4, "Pt": 28.6, "Ga": 18.1}}, "ground_state": {"method": "r²SCAN", "program": "our DFT code", "energy_above_hull_meV_per_atom": 54, "magnetic_order": "none"}, "run_times": {"this_property": ["Our DFT code, r²SCAN single point with Bader charges (10 atoms, 432 k-points): 34 s on 4 vCPUs (AMD EPYC)."]}}